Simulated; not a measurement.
{"formula": "TlErS2", "space_group": "R-3m", "property": "phonon spectrum", "method": {"name": "harmonic phonons by finite displacements in r²SCAN+rVV10", "program": "Our DFT code for the forces and phonopy 4.13 for the interpolation, with our own scripts for the force constants and sums", "known_error": "In our tests of r²SCAN on insulators without moments, the highest optical frequency at Γ, without any longitudinal shift, was typically 1.3% from the measured one (91 crystals) and the entropy at 298 K 1.2% (62), with nine in ten within about 6 and 4%, but one soft polar mode was 30% too low."}, "notes": ["The force constants are from frozen waves at 8 distinct wavevectors, on a superlattice that is at least 15 Å across.", "The LO–TO splitting is from Born charges and ε∞ found by perturbation theory in our DFT code with r²SCAN.", "The optical frequencies at Γ are without the shift of the longitudinal modes.", "The sums over the modes are given whether or not the crystal survives to each temperature, and leave out anharmonicity and thermal expansion.", "The sums also lack the part of the 4f electrons that are held in the core.", "An instability between the calculated wavevectors could be missed, as could a weak one to a uniform strain.", "The Debye temperature is that of a Debye spectrum with the same mean frequency, and can lie far from the usual one, which rests on the sound waves.", "The dispersion's lines are in the reciprocal axes of the conventional cell, and run from Γ up to the wave that doubles the primitive cell. A point with * is interpolated, which is least sure for the lowest branches, and can make a real mode imaginary. At ζ = 0 the longitudinal modes have their shift for that direction.", "Wavevectors q are in the reciprocal axes of the conventional cell.", "The vibrations are calculated without spin–orbit coupling, which can shift them with such heavy atoms.", "Our tests of these vibrations against measurement had no crystal with a partly filled 4f shell in the core.", "The remaining notes are on the crystal's structure and ground state.", "Er is calculated as trivalent, with its 4f electrons held in the core, so their moment and levels are left out. Its PAW file is pslibrary's, regenerated with an added f projector that was set by agreement with VASP.", "The gap in r²SCAN+rVV10 is typically 20 to 30% too narrow, by our tests.", "With spin–orbit coupling a gap in r²SCAN+rVV10 is usually too narrow, so it needn't be nearer the real one than the gap without.", "The ground state's values with spin–orbit coupling are our DFT code's without it, plus the changes that VASP finds in r²SCAN, since our DFT code can't add it with our PAW files that hold 4f electrons in the core."], "caution": "The crystal's structure or ground state is in some doubt; see the notes after the results.", "structure": {"cell": {"a": 3.945, "c": 22.391}, "sites": [["Tl", "3a", 0, 0, 0], ["Er", "3b", 0, 0, 0.5], ["S", "6c", 0, 0, 0.2326]], "relaxed_in": "r²SCAN+rVV10", "starting_structure": "a measured one from the Crystallography Open Database"}, "values": {"has_imaginary_modes": false, "highest_frequency_cm-1": 294, "optical_frequencies_at_gamma_cm-1": [44, 44, 74, 181, 181, 216, 223, 223, 283], "highest_longitudinal_frequency_at_gamma_cm-1": 294, "frequencies_at_zone_boundary_cm-1": {"q = (0, 0, 3/2)": [32, 32, 40, 40, 75, 75, 187, 187, 218, 218, 285, 293], "q = (0, 1/2, 1)": [34, 38, 49, 78, 82, 141, 201, 201, 218, 226, 233, 285], "q = (1/2, 0, 1/2)": [37, 39, 57, 79, 83, 139, 193, 209, 210, 233, 249, 278]}, "dispersion_cm-1": {"(ζ, 0, 0)": {"ζ = 0": [0, 0, 0, 44, 48, 74, 181, 216, 223, 223, 283, 285], "ζ = 3/8*": [38, 38, 54, 77, 81, 128, 203, 204, 213, 233, 242, 283], "ζ = 3/4": [31, 34, 45, 63, 76, 102, 191, 197, 222, 226, 254, 283], "ζ = 9/8*": [33, 33, 49, 50, 66, 80, 190, 204, 217, 219, 276, 286], "ζ = 3/2": [34, 38, 49, 78, 82, 141, 201, 201, 218, 226, 233, 285]}, "(ζ, ζ, 0)": {"ζ = 0": [0, 0, 0, 44, 48, 74, 181, 216, 223, 223, 283, 285], "ζ = 1/6*": [34, 38, 50, 74, 82, 108, 200, 207, 221, 232, 245, 285], "ζ = 1/4": [35, 43, 52, 75, 100, 129, 198, 217, 217, 233, 237, 278], "ζ = 1/3*": [33, 50, 50, 76, 123, 123, 201, 210, 217, 237, 246, 274], "ζ = 1/2": [34, 38, 49, 78, 82, 141, 201, 201, 218, 226, 233, 285]}, "(0, 0, ζ)": {"ζ = 0": [0, 0, 0, 44, 44, 108, 181, 181, 223, 223, 283, 294], "ζ = 3/8*": [11, 11, 20, 44, 44, 106, 182, 182, 222, 222, 283, 294], "ζ = 3/4*": [22, 22, 40, 43, 43, 100, 184, 184, 221, 221, 284, 294], "ζ = 9/8*": [29, 29, 42, 42, 59, 89, 186, 186, 219, 219, 284, 293], "ζ = 3/2": [32, 32, 40, 40, 75, 75, 187, 187, 218, 218, 285, 293]}}, "density_of_states": {"bin_width_cm-1": 20, "percent_of_modes": [0, 14, 13, 9, 7, 3, 5, 0, 0, 7, 16, 12, 6, 4, 5]}, "mean_frequency_cm-1": 148, "mean_frequency_by_element_cm-1": {"Tl": 44, "Er": 106, "S": 221}, "debye_temperature_of_the_mean_frequency_K": 284, "widest_gap_cm-1": 40, "branch_groups": [{"branches": 6, "range_cm-1": [0, 141], "kinetic_energy_percent": {"Tl": 50, "Er": 43}}, {"branches": 6, "range_cm-1": [181, 294], "kinetic_energy_percent": {"S": 93}}], "zero_point_energy_meV_per_atom": 27.5, "vibrational_free_energy_meV_per_atom": {"50 K": 26, "100 K": 19, "200 K": -6, "298 K": -42, "600 K": -197, "1000 K": -461}, "vibrational_entropy_J_per_K_mol_atoms": {"50 K": 7.9, "100 K": 17.1, "200 K": 30.9, "298 K": 40.0, "600 K": 56.9, "1000 K": 69.6}, "isochoric_heat_capacity_J_per_K_mol_atoms": {"50 K": 10.0, "100 K": 16.9, "200 K": 22.2, "298 K": 23.6, "600 K": 24.6, "1000 K": 24.8}, "isochoric_specific_heat_at_298_K_J_per_g_K": 0.217, "mean_on_site_force_constant_N_per_m": {"Tl": 27, "Er": 138, "S": 96}, "rms_displacement_along_one_axis_at_298_K_Å": {"Tl": 0.147, "Er": 0.086, "S": 0.092}, "rms_displacement_along_one_axis_at_0_K_Å": {"Tl": 0.045, "Er": 0.034, "S": 0.052}, "rms_displacement_by_axis_at_298_K_Å": {"Tl": {"c": 0.157, "perpendicular to c": 0.142}, "Er": {"c": 0.097, "perpendicular to c": 0.081}, "S": {"c": 0.095, "perpendicular to c": 0.091}}}, "ground_state": {"method": "r²SCAN+rVV10", "program": "our DFT code", "energy_above_hull_meV_per_atom": 0, "magnetic_order_without_4f_moments": "none"}, "notes_on_the_results": {"notes": ["The zone's boundary is listed only where a wave doubles the cell. The softest mode there has 100% of its kinetic energy on Tl, and moves the atoms mostly perpendicular to c. Tl moves furthest.", "The remaining notes are on the crystal's structure and ground state.", "The ground state's band edges weren't searched for again with spin–orbit coupling, so its gap with that may be too wide."]}, "run_times": {"this_property": ["Our DFT code, r²SCAN+rVV10 single point, 19 runs: from 9 s (4 atoms, 256 k-points) to 41 s (8 atoms, 128 k-points) on 4 vCPUs (AMD EPYC), summing to 8.9 min.", "Our DFT code, r²SCAN+rVV10 single point, 15 runs (16 atoms, 64 k-points): 13 to 26 s each on 16 vCPUs (AMD EPYC), summing to 4.8 min.", "Our DFT code, r²SCAN DFPT permittivity and Born charges with their ground state (4 atoms, 196 k-points, 256-point k-mesh for the field's response in a reduced basis, 2,160-point k-mesh for the sum of the electric susceptibility): 2.7 min on 4 vCPUs (AMD EPYC).", "phonopy, phonon spectrum and thermal properties from given force constants (4 atoms): 2 s on 4 vCPUs (AMD EPYC).", "phonopy, phonon density of states from given force constants (4 atoms): 2 s on 4 vCPUs (AMD EPYC).", "phonopy, phonon dispersion from given force constants (4 atoms): 2 s on 4 vCPUs (AMD EPYC).", "Together these used 2.1 vCPU-hours."]}}